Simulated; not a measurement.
{"series": "Ions by the loss of NMe2 from SiH(NMe2)ₙ, in the gas", "what_changes": "the number of NMe2 ligands, n", "about": "These values are gathered from the members' own records, and the series may have further members that aren't given here. A pair of members is compared in the methods that have both. The methods disagree on it if two put it in opposite orders, each by more than any stated margin, and it's otherwise too close to tell if one is within that margin. Signs are counted likewise. A percentage is null where the mean size is within the margin. Agreement between methods doesn't show that they're right.", "quantities": [{"quantity": "the threshold at 0 K of dissociative attachment, with the electron on what is lost, in eV", "methods_and_checks": ["A threshold is the least energy that an electron has to bring for the parts at rest, with no barrier or resonance calculated, and a negative one means that the step gives out energy. Single points in PySCF, in a triple-zeta basis with diffuse functions (quadruple zeta for CCSD(T)), on ωB97X-D3(BJ) structures, with a shared spin–orbit shift and, unless the value is vertical, zero-point energy. A member may never have been made. Each ion has the lowest form that any start reached. Other isomers weren't searched for, and may lie lower. Thresholds of attachment aren't checked against measurements."], "members": [{"member": "e⁻ + SiH(NMe2) → SiH + NMe2⁻", "ωB97M-V": 3.63, "PBE0-D3(BJ)": 3.54, "r²SCAN-D4": 3.46, "B2GP-PLYP-D3(BJ)": 3.61, "CCSD(T)": 3.6}, {"member": "e⁻ + SiH(NMe2)2 → SiH(NMe2) + NMe2⁻", "ωB97M-V": 1.6, "PBE0-D3(BJ)": 1.85, "r²SCAN-D4": 1.84, "B2GP-PLYP-D3(BJ)": 1.77, "CCSD(T)": 1.68}, {"member": "e⁻ + SiH(NMe2)3 → SiH(NMe2)2 + NMe2⁻", "ωB97M-V": 3.73, "PBE0-D3(BJ)": 3.5, "r²SCAN-D4": 3.34, "B2GP-PLYP-D3(BJ)": 3.65, "CCSD(T)": 3.68}], "agreement": {"margin": 0.05, "all methods": {"on_each_member's_sign": {"agree": 3, "disagree": 0}, "on_each_pair's_order": {"agree": 2, "disagree": 1}}, "PBE0-D3(BJ) against ωB97M-V": {"on_each_member's_sign": {"agree": 3, "disagree": 0}, "on_each_pair's_order": {"agree": 2, "disagree": 0, "too_close_to_tell": 1}, "mean_difference": -0.0233, "mean_absolute_difference_as_percent_of_the_mean_size": 6.4, "mean_absolute_difference_in_changes_between_members_as_percent_of_their_mean_size": 22.5}, "r²SCAN-D4 against ωB97M-V": {"on_each_member's_sign": {"agree": 3, "disagree": 0}, "on_each_pair's_order": {"agree": 2, "disagree": 1}, "mean_difference": -0.107, "mean_absolute_difference_as_percent_of_the_mean_size": 8.9, "mean_absolute_difference_in_changes_between_members_as_percent_of_their_mean_size": 29.6}, "B2GP-PLYP-D3(BJ) against ωB97M-V": {"on_each_member's_sign": {"agree": 3, "disagree": 0}, "on_each_pair's_order": {"agree": 2, "disagree": 0, "too_close_to_tell": 1}, "mean_difference": 0.0233, "mean_absolute_difference_as_percent_of_the_mean_size": 3.0, "mean_absolute_difference_in_changes_between_members_as_percent_of_their_mean_size": 11.7}, "CCSD(T) against ωB97M-V": {"on_each_member's_sign": {"agree": 3, "disagree": 0}, "on_each_pair's_order": {"agree": 3, "disagree": 0}, "mean_difference": 0.0, "mean_absolute_difference_as_percent_of_the_mean_size": 1.8, "mean_absolute_difference_in_changes_between_members_as_percent_of_their_mean_size": 6.1}}}, {"quantity": "the threshold at 0 K of dissociative ionisation, in eV", "methods_and_checks": ["A threshold is the least energy that an electron has to bring for the parts at rest, with no barrier or resonance calculated, and a negative one means that the step gives out energy. Single points in PySCF, in a triple-zeta basis with diffuse functions (quadruple zeta for CCSD(T)), on ωB97X-D3(BJ) structures, with a shared spin–orbit shift and, unless the value is vertical, zero-point energy. A member may never have been made. Each ion has the lowest form that any start reached. Other isomers weren't searched for, and may lie lower. The check that follows covers only the members that are marked as within it. On 16 measured thresholds of dissociative ionisation (of halomethanes, three hydrides and three carbonyls), ωB97M-V is off by a mean of 0.25 eV (2.1%), which passes the limit of 3% that was set beforehand, as do its trends."], "members": [{"member": "e⁻ + SiH(NMe2) → SiH⁺ + NMe2 + 2 e⁻", "ωB97M-V": 11.83, "PBE0-D3(BJ)": 12.02, "r²SCAN-D4": 12.06, "B2GP-PLYP-D3(BJ)": 11.94, "CCSD(T)": 12.03}, {"member": "e⁻ + SiH(NMe2)2 → SiH(NMe2)⁺ + NMe2 + 2 e⁻", "ωB97M-V": 10.17, "PBE0-D3(BJ)": 10.17, "r²SCAN-D4": 10.05, "B2GP-PLYP-D3(BJ)": 10.15, "CCSD(T)": 10.27}, {"member": "e⁻ + SiH(NMe2)3 → SiH(NMe2)2⁺ + NMe2 + 2 e⁻", "ωB97M-V": 9.52, "PBE0-D3(BJ)": 9.41, "r²SCAN-D4": 9.28, "B2GP-PLYP-D3(BJ)": 9.44, "CCSD(T)": 9.57}], "agreement": {"margin": 0.05, "all methods": {"on_each_member's_sign": {"agree": 3, "disagree": 0}, "on_each_pair's_order": {"agree": 3, "disagree": 0}}, "PBE0-D3(BJ) against ωB97M-V": {"on_each_member's_sign": {"agree": 3, "disagree": 0}, "on_each_pair's_order": {"agree": 3, "disagree": 0}, "mean_difference": 0.0267, "mean_absolute_difference_as_percent_of_the_mean_size": 1.0, "mean_absolute_difference_in_changes_between_members_as_percent_of_their_mean_size": 13.0}, "r²SCAN-D4 against ωB97M-V": {"on_each_member's_sign": {"agree": 3, "disagree": 0}, "on_each_pair's_order": {"agree": 3, "disagree": 0}, "mean_difference": -0.0433, "mean_absolute_difference_as_percent_of_the_mean_size": 1.9, "mean_absolute_difference_in_changes_between_members_as_percent_of_their_mean_size": 20.3}, "B2GP-PLYP-D3(BJ) against ωB97M-V": {"on_each_member's_sign": {"agree": 3, "disagree": 0}, "on_each_pair's_order": {"agree": 3, "disagree": 0}, "mean_difference": 0.00333, "mean_absolute_difference_as_percent_of_the_mean_size": 0.7, "mean_absolute_difference_in_changes_between_members_as_percent_of_their_mean_size": 8.2}, "CCSD(T) against ωB97M-V": {"on_each_member's_sign": {"agree": 3, "disagree": 0}, "on_each_pair's_order": {"agree": 3, "disagree": 0}, "mean_difference": 0.117, "mean_absolute_difference_as_percent_of_the_mean_size": 1.1, "mean_absolute_difference_in_changes_between_members_as_percent_of_their_mean_size": 6.5}}}, {"quantity": "the threshold at 0 K of dissociative attachment, with the electron on what remains, in eV", "methods_and_checks": ["A threshold is the least energy that an electron has to bring for the parts at rest, with no barrier or resonance calculated, and a negative one means that the step gives out energy. Single points in PySCF, in a triple-zeta basis with diffuse functions (quadruple zeta for CCSD(T)), on ωB97X-D3(BJ) structures, with a shared spin–orbit shift and, unless the value is vertical, zero-point energy. A member may never have been made. Each ion has the lowest form that any start reached. Other isomers weren't searched for, and may lie lower. Thresholds of attachment aren't checked against measurements."], "members": [{"member": "e⁻ + SiH(NMe2) → SiH⁻ + NMe2", "ωB97M-V": 2.97, "PBE0-D3(BJ)": 2.59, "r²SCAN-D4": 2.4, "B2GP-PLYP-D3(BJ)": 2.93, "CCSD(T)": 2.87}, {"member": "e⁻ + SiH(NMe2)2 → SiH(NMe2)⁻ + NMe2", "ωB97M-V": 2.08, "PBE0-D3(BJ)": 2.06, "r²SCAN-D4": 1.96, "B2GP-PLYP-D3(BJ)": 2.22, "CCSD(T)": 2.13}, {"member": "e⁻ + SiH(NMe2)3 → SiH(NMe2)2⁻ + NMe2", "ωB97M-V": 3.08, "PBE0-D3(BJ)": 2.98, "r²SCAN-D4": 2.87, "B2GP-PLYP-D3(BJ)": 3.19, "CCSD(T)": 3.13}], "agreement": {"margin": 0.05, "all methods": {"on_each_member's_sign": {"agree": 3, "disagree": 0}, "on_each_pair's_order": {"agree": 3, "disagree": 0}}, "PBE0-D3(BJ) against ωB97M-V": {"on_each_member's_sign": {"agree": 3, "disagree": 0}, "on_each_pair's_order": {"agree": 3, "disagree": 0}, "mean_difference": -0.167, "mean_absolute_difference_as_percent_of_the_mean_size": 6.2, "mean_absolute_difference_in_changes_between_members_as_percent_of_their_mean_size": 36.0}, "r²SCAN-D4 against ωB97M-V": {"on_each_member's_sign": {"agree": 3, "disagree": 0}, "on_each_pair's_order": {"agree": 3, "disagree": 0}, "mean_difference": -0.3, "mean_absolute_difference_as_percent_of_the_mean_size": 11.1, "mean_absolute_difference_in_changes_between_members_as_percent_of_their_mean_size": 45.0}, "B2GP-PLYP-D3(BJ) against ωB97M-V": {"on_each_member's_sign": {"agree": 3, "disagree": 0}, "on_each_pair's_order": {"agree": 3, "disagree": 0}, "mean_difference": 0.07, "mean_absolute_difference_as_percent_of_the_mean_size": 3.6, "mean_absolute_difference_in_changes_between_members_as_percent_of_their_mean_size": 18.0}, "CCSD(T) against ωB97M-V": {"on_each_member's_sign": {"agree": 3, "disagree": 0}, "on_each_pair's_order": {"agree": 3, "disagree": 0}, "mean_difference": 0.0, "mean_absolute_difference_as_percent_of_the_mean_size": 2.5, "mean_absolute_difference_in_changes_between_members_as_percent_of_their_mean_size": 15.0}}}]}